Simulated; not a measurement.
{"molecule": "Ni(C2Me2)(CO)3", "what": "How (2-butyne)tricarbonylnickel ionises, takes up an electron and breaks into ions, in the gas", "formula": "C7H6NiO3", "ligands": {"C2Me2": "2-butyne", "CO": "carbonyl"}, "about": "Each species is calculated as one molecule in vacuum, in its lowest form found. Molecules are chosen to fill series, and some have never been made.", "series": ["The ions of M(C2Me2)(CO)3, in the gas", "The ions of Ni(CO)3L (L neutral), in the gas", "Ions by the loss of C2Me2 from M(C2Me2)(CO)3, in the gas", "Ions by the loss of L from Ni(CO)3L (L neutral), in the gas", "Ions by the loss of CO from M(C2Me2)(CO)3, in the gas", "Ions by the loss of CO from Ni(CO)3L (L neutral), in the gas"], "method": {"program": "PySCF 2.15.1, with density fitting. Our own code converges most of its orbitals, by direct minimisation, moves the atoms, and does some of its sums in a faster order.", "structures": "Relaxed in ωB97X-D3(BJ) and def2-TZVP (def2-SVP on C and H past 12 atoms), with core potentials beyond Kr, and with diffuse s and p functions for an anion. Differences of its forces gave the harmonic vibrations. Hirshfeld's charges and spins rest on spherical, spin-restricted Hartree–Fock atoms in their ground configurations, with fractional fillings.", "search": "A neutral's shapes, conformers and spins were searched with the learned potential OrbMol-v2, and then with DFT. Each ion was relaxed in its likely spins, first in def2-SVP, from the neutral's structure, from forms that the potential proposed and, with up to 8 atoms, from stretched and bent ones. It's the lowest form that any start reached, even if its bonds changed. Other isomers weren't searched for, and may lie lower.", "energies": "Differences of single points on those structures, with all electrons and scalar relativity (X2C), in x2c-TZVPPall with diffuse s, p and d functions (on H, x2c-TZVPall with a diffuse s). Each electronic state is the lowest found in ωB97X-D3(BJ), and the other methods start from it. Open shells are unrestricted, and so is a singlet where that was found to lower it. The main method is ωB97M-V, whose VV10 term is added after convergence, and B2GP-PLYP is a double hybrid. Each species has the spin that is lowest in ωB97M-V, unless all three other functionals put another lower. PBE0, and r²SCAN more so, tend to spread a hole or an extra electron too widely, which makes such ions too stable. An anion counts only if it holds its electron, in ωB97M-V and at its own structure, since the energy of one that doesn't depends on the basis.", "shared_terms": "Every method's value includes the same spin–orbit shift, from two-component X2C with Boettger's screening, in a split-valence basis, with 30% exact and 70% non-collinear Slater exchange, whose spin part is scaled where a transition metal's spin would otherwise change. In tests that scaling itself lowered a state by up to 0.14 eV (2% of an ionisation energy), and which states had it isn't recorded. The shift can also miss much of a degenerate level's lowering, which matters most in small radicals of heavy metals. Adiabatic values and thresholds are for 0 K, with the same unscaled zero-point energies. Vertical ones have none. An affinity is positive where the anion lies below the neutral.", "neutrals_whose_search_was_refined_in_PBE0-D3(BJ)_in_dft": ["Ni(C2Me2)(CO)3", "Ni(CO)3", "MeC≡CMe", "Ni(C2Me2)(CO)2", "CO"]}, "checks_against_measurements": ["On 24 measured vertical ionisation energies of transition metals' compounds (d⁰ and d¹⁰ halides and oxides, metallocenes and two carbonyls), ωB97M-V is off by a mean of 0.22 eV (2.3%), which passes the limit of 5% that was set beforehand, as do its trends. It had no case like this one, so this counts as unchecked.", "On 23 measured adiabatic ionisation energies of transition metals' compounds (small oxides, carbonyls, Cp compounds and three monofluorides), ωB97M-V is off by a mean of 0.22 eV (2.9%), which passes the limit of 5% that was set beforehand, as do its trends. It had no case like this one, so this counts as unchecked.", "On 36 measured adiabatic electron affinities of transition metals' compounds (mostly oxides and carbonyls, with only two halides), ωB97M-V is off by a mean of 0.20 eV (9.8%), which passes the limit of 12% that was set beforehand, as do its trends. It had no case like this one, so this counts as unchecked.", "On 14 measured vertical detachment energies (two thirds of them of metal halides' closed-shell anions), ωB97M-V is off by a mean of 0.13 eV (2.7%), but that is too few to judge. It gave no value for 1 more. Its mean signed error is -2.0%, and its largest is 0.22 eV. Its differences between related molecules are 17% off, and 5 of the 5 that are clearly not zero have the right sign. The other methods' mean errors are PBE0-D3(BJ) 11.1% on 14, r²SCAN-D4 15.0% on 14, B2GP-PLYP-D3(BJ) 5.4% on 14, CCSD(T) 1.2% on 14.", "On 16 measured thresholds of dissociative ionisation (of halomethanes, three hydrides and three carbonyls), ωB97M-V is off by a mean of 0.25 eV (2.1%), which passes the limit of 3% that was set beforehand, as do its trends. It had no case like this one, so this counts as unchecked.", "Vertical affinities and the other thresholds have no check of their own."], "check_of_the_search": "120 of these molecules, of up to 25 atoms, were drawn at random and calculated again from other starts, with twice the search. Of 63 main-group ones, 59 kept their ionisation energies and adiabatic affinity within 0.05 eV (about 0.5% of an ionisation energy), and in 1 a value changed by over 0.2 eV or only one search found the ion. Of 57 with a transition metal, 54 kept their ionisation energies and adiabatic affinity within 0.05 eV (about 0.5% of an ionisation energy), and in none a value changed by over 0.2 eV or only one search found the ion.", "check_in_a_second_code": "Psi4 1.11 repeated ωB97M-V's single points for 56 small molecules drawn at random, from its own first guess and with no search for the electronic state. Of 99 adiabatic ionisation energies and affinities, 88 agree within 0.02 eV (about 0.2% of an ionisation energy, or 1% of an affinity), and 9 differ by over 0.1 eV. In 8 of those Psi4's total energies are the higher, as they would be if it stopped in a higher state. The median difference is 0.3 meV. ", "doubts": ["Some of these results are doubtful; see the notes after them."], "ionisation": {"vertical_ionisation_energy": {"eV": {"ωB97M-V": 7.2, "PBE0-D3(BJ)": 7.3, "r²SCAN-D4": 7.67, "B2GP-PLYP-D3(BJ)": 9.3}, "agreement": "They agree on its sign, and span 2.10 eV (29% of ωB97M-V's).", "of_which_eV": {"spin–orbit": 0.0}}, "adiabatic_ionisation_energy": {"eV": {"ωB97M-V": 6.66, "PBE0-D3(BJ)": 6.89, "r²SCAN-D4": 7.5, "B2GP-PLYP-D3(BJ)": 8.99}, "agreement": "They agree on its sign, and span 2.33 eV (35% of ωB97M-V's).", "of_which_eV": {"zero-point": -0.03, "spin–orbit": 0.0}}, "the_ion's_relaxation_from_the_neutral's_structure_in_ωB97M-V_eV": -0.51, "the_orbital_that_is_emptied_in_ωB97M-V": {"percent_on": {"Ni 3d": 74, "C 2p": 11, "C 2s": 6}, "rms_radius_Å": 1.3, "without_that_electron_it_is_a": "doublet"}}, "attachment": {"adiabatic_electron_affinity": {"the_ion_is": "loosely held pieces", "eV": {"ωB97M-V": 0.47, "PBE0-D3(BJ)": 0.75, "r²SCAN-D4": 0.83, "B2GP-PLYP-D3(BJ)": -0.02}, "agreement": "They leave its sign open, as one is within 0.05 eV of zero, and span 0.85 eV (181% of ωB97M-V's).", "of_which_eV": {"zero-point": 0.05, "spin–orbit": 0.0}}, "anion's_vertical_detachment_energy": {"the_ion_is": "loosely held pieces", "eV": {"ωB97M-V": 1.08, "PBE0-D3(BJ)": 1.35, "r²SCAN-D4": 1.53, "B2GP-PLYP-D3(BJ)": 0.99}, "agreement": "They agree on its sign, and span 0.54 eV (50% of ωB97M-V's).", "of_which_eV": {"spin–orbit": 0.0}}, "the_extra_electron's_orbital_in_the_relaxed_anion_in_ωB97M-V": {"percent_on": {"C 2p": 64, "O 2p": 23, "beyond the free atoms' filled and partly filled shells": 11}, "rms_radius_Å": 2.3, "without_that_electron_it_is_a": "singlet"}, "notes": ["At the neutral's structure, Ni(C2Me2)(CO)3⁻ isn't bound in these calculations, so no vertical affinity is given.", "Ni(C2Me2)(CO)3⁻ has 2 stretched or broken Ni–C bonds (4.08, 4.64 Å). Without the long bonds, its pieces are C3NiO3 (Hirshfeld charge -0.91) and C4H6 (Hirshfeld charge -0.09).", "A spectrum is unlikely to show the adiabatic value, since that form is so unlike the neutral, and a barrier may lie between them.", "In the search's def2-SVP, the lowest form with the neutral's bonds is a doublet 0.6 eV higher, which may not be a minimum.", "With its dipole of 2.8 D in ωB97M-V, the neutral may hold an electron very weakly at its own structure, farther out than these bases reach."]}, "breaking": {"a_threshold_is": "The least energy that an electron has to bring, for two parts at rest in their lowest forms. An ion can appear later than that, since no barrier or rate of breaking is calculated, and attachment happens only at the molecule's resonances, which aren't calculated either. A negative threshold means that the step gives out energy. To break a bond into neutrals or an ion pair, an electron usually has to excite the molecule first, which can take several eV more than the energy given. Only the breaks that are listed were calculated, and another, such as one within a ligand or the loss of H2 or HX, may need less.", "breaks": [{"parts": [{"species": "Ni(CO)3", "name": "tricarbonylnickel", "spins": {"Ni(CO)3": "singlet", "Ni(CO)3⁺": "doublet", "Ni(CO)3⁻": "doublet"}, "in_ωB97M-V_eV": {"adiabatic ionisation energy": 7.57, "adiabatic electron affinity": 0.89}}, {"species": "MeC≡CMe", "name": "2-butyne", "spins": {"MeC≡CMe": "singlet", "MeC≡CMe⁺": "doublet"}, "in_ωB97M-V_eV": {"adiabatic ionisation energy": 9.22}, "notes": ["No form of MeC≡CMe⁻ was found that holds its electron and lies less than 1 eV above MeC≡CMe, in ωB97X-D3(BJ) and without zero-point energy."]}], "thresholds": [{"bond dissociation energy at 0 K": "Ni(C2Me2)(CO)3 → Ni(CO)3 + MeC≡CMe", "eV": {"ωB97M-V": 0.53, "PBE0-D3(BJ)": 0.58, "r²SCAN-D4": 0.79, "B2GP-PLYP-D3(BJ)": 1.04}, "agreement": "They agree on its sign, and span 0.51 eV (96% of ωB97M-V's).", "of_which_eV": {"zero-point": -0.05, "spin–orbit": 0.0}}, {"dissociative ionisation": "e⁻ + Ni(C2Me2)(CO)3 → Ni(CO)3⁺ + MeC≡CMe + 2 e⁻", "eV": {"ωB97M-V": 8.1, "PBE0-D3(BJ)": 8.43, "r²SCAN-D4": 9.44, "B2GP-PLYP-D3(BJ)": 10.61}, "agreement": "They agree on its sign, and span 2.51 eV (31% of ωB97M-V's).", "of_which_eV": {"zero-point": -0.07, "spin–orbit": 0.0}, "dissociation_energy_of_Ni(C2Me2)(CO)3⁺_into_these_in_ωB97M-V_eV": 1.44}, {"dissociative ionisation": "e⁻ + Ni(C2Me2)(CO)3 → Ni(CO)3 + MeC≡CMe⁺ + 2 e⁻", "eV": {"ωB97M-V": 9.75, "PBE0-D3(BJ)": 9.7, "r²SCAN-D4": 9.77, "B2GP-PLYP-D3(BJ)": 10.4}, "agreement": "They agree on its sign, and span 0.70 eV (7% of ωB97M-V's).", "of_which_eV": {"zero-point": -0.16, "spin–orbit": 0.0}, "dissociation_energy_of_Ni(C2Me2)(CO)3⁺_into_these_in_ωB97M-V_eV": 3.09}, {"dissociative attachment": "e⁻ + Ni(C2Me2)(CO)3 → Ni(CO)3⁻ + MeC≡CMe", "eV": {"ωB97M-V": -0.36, "PBE0-D3(BJ)": -0.62, "r²SCAN-D4": -0.68, "B2GP-PLYP-D3(BJ)": 0.16}, "agreement": "They disagree on its sign, and span 0.84 eV (233% of ωB97M-V's).", "of_which_eV": {"zero-point": -0.06, "spin–orbit": 0.0}, "dissociation_energy_of_Ni(C2Me2)(CO)3⁻_into_these_in_ωB97M-V_eV": 0.11}, {"ion pair": "e⁻ + Ni(C2Me2)(CO)3 → Ni(CO)3⁻ + MeC≡CMe⁺ + e⁻", "eV": {"ωB97M-V": 8.87, "PBE0-D3(BJ)": 8.49, "r²SCAN-D4": 8.3, "B2GP-PLYP-D3(BJ)": 9.51}, "agreement": "They agree on its sign, and span 1.21 eV (14% of ωB97M-V's).", "of_which_eV": {"zero-point": -0.16, "spin–orbit": 0.0}}]}, {"parts": [{"species": "Ni(C2Me2)(CO)2", "name": "(2-butyne)dicarbonylnickel", "spins": {"Ni(C2Me2)(CO)2": "singlet", "Ni(C2Me2)(CO)2⁺": "doublet", "Ni(C2Me2)(CO)2⁻": "doublet"}, "in_ωB97M-V_eV": {"adiabatic ionisation energy": 6.99, "adiabatic electron affinity": -0.09}}, {"species": "CO", "name": "carbon monoxide", "spins": {"CO": "singlet", "CO⁺": "doublet"}, "in_ωB97M-V_eV": {"adiabatic ionisation energy": 14.21}, "notes": ["No form of CO⁻ was found that holds its electron and lies less than 1 eV above CO, in ωB97X-D3(BJ) and without zero-point energy."]}], "thresholds": [{"bond dissociation energy at 0 K": "Ni(C2Me2)(CO)3 → Ni(C2Me2)(CO)2 + CO", "eV": {"ωB97M-V": 0.33, "PBE0-D3(BJ)": 0.43, "r²SCAN-D4": 0.66, "B2GP-PLYP-D3(BJ)": 1.07}, "agreement": "They agree on its sign, and span 0.74 eV (224% of ωB97M-V's).", "of_which_eV": {"zero-point": -0.05, "spin–orbit": 0.0}}, {"dissociative ionisation": "e⁻ + Ni(C2Me2)(CO)3 → Ni(C2Me2)(CO)2⁺ + CO + 2 e⁻", "eV": {"ωB97M-V": 7.32, "PBE0-D3(BJ)": 7.65, "r²SCAN-D4": 8.54, "B2GP-PLYP-D3(BJ)": 9.83}, "agreement": "They agree on its sign, and span 2.51 eV (34% of ωB97M-V's).", "of_which_eV": {"zero-point": -0.12, "spin–orbit": 0.0}, "dissociation_energy_of_Ni(C2Me2)(CO)3⁺_into_these_in_ωB97M-V_eV": 0.66}, {"dissociative ionisation": "e⁻ + Ni(C2Me2)(CO)3 → Ni(C2Me2)(CO)2 + CO⁺ + 2 e⁻", "eV": {"ωB97M-V": 14.54, "PBE0-D3(BJ)": 14.41, "r²SCAN-D4": 14.49, "B2GP-PLYP-D3(BJ)": 15.1}, "agreement": "They agree on its sign, and span 0.69 eV (5% of ωB97M-V's).", "of_which_eV": {"zero-point": -0.05, "spin–orbit": 0.0}, "dissociation_energy_of_Ni(C2Me2)(CO)3⁺_into_these_in_ωB97M-V_eV": 7.88}, {"dissociative attachment": "e⁻ + Ni(C2Me2)(CO)3 → Ni(C2Me2)(CO)2⁻ + CO", "eV": {"ωB97M-V": 0.42, "PBE0-D3(BJ)": 0.28, "r²SCAN-D4": 0.38, "B2GP-PLYP-D3(BJ)": 1.33}, "agreement": "They agree on its sign, and span 1.05 eV (250% of ωB97M-V's).", "of_which_eV": {"zero-point": -0.12, "spin–orbit": 0.0}, "dissociation_energy_of_Ni(C2Me2)(CO)3⁻_into_these_in_ωB97M-V_eV": 0.89}, {"ion pair": "e⁻ + Ni(C2Me2)(CO)3 → Ni(C2Me2)(CO)2⁻ + CO⁺ + e⁻", "eV": {"ωB97M-V": 14.63, "PBE0-D3(BJ)": 14.26, "r²SCAN-D4": 14.22, "B2GP-PLYP-D3(BJ)": 15.35}, "agreement": "They agree on its sign, and span 1.13 eV (8% of ωB97M-V's).", "of_which_eV": {"zero-point": -0.12, "spin–orbit": 0.0}}]}], "notes": ["In ωB97M-V the lowest dissociative ionisation here is e⁻ + Ni(C2Me2)(CO)3 → Ni(C2Me2)(CO)2⁺ + CO + 2 e⁻, at 7.32 eV. It's the lowest in the other methods too.", "In ωB97M-V the lowest dissociative attachment here is e⁻ + Ni(C2Me2)(CO)3 → Ni(CO)3⁻ + MeC≡CMe, at -0.36 eV. It's the lowest in the other methods too."]}, "structures": [{"species": "Ni(C2Me2)(CO)3", "spin": "singlet", "in_ωB97X-D3(BJ)": {"parts": [{"part": "Ni", "count": 1, "Hirshfeld_charge_e": -0.06}, {"part": "C2Me2", "count": 1, "distances_Å": {"Ni–C": [2.169, 2.193]}, "Hirshfeld_charge_e": 0.11}, {"part": "CO", "count": 2, "distances_Å": {"Ni–C": 1.835}, "Hirshfeld_charge_e": -0.01}, {"part": "CO", "count": 1, "distances_Å": {"Ni–C": 1.803}, "Hirshfeld_charge_e": -0.02}], "angles_degrees": {"C–Ni–C": [110, 111, 112], "C–Ni–C2Me2": [106, 107, 111]}, "zero_point_energy_eV": 3.002, "atoms_Å": "Ni 0.000 0.000 0.000; C -2.763 1.530 -0.660; C -1.511 1.585 0.116; C -0.585 1.902 0.862; C 0.325 2.565 1.812; H -2.553 1.475 -1.739; H -3.356 0.644 -0.387; H -3.368 2.429 -0.467; H 0.495 1.932 2.696; H 1.303 2.756 1.345; H -0.100 3.525 2.143; C 1.531 0.563 -0.840; O 2.485 0.903 -1.363; C 0.365 -0.860 1.572; O 0.594 -1.408 2.545; C -0.978 -1.059 -1.084; O -1.600 -1.727 -1.768"}}, {"species": "Ni(C2Me2)(CO)3⁺", "spin": "doublet", "⟨S²⟩_in_ωB97M-V": 0.76, "starts_relaxed": {"by the learned potential": 24, "by DFT": 3}, "in_ωB97X-D3(BJ)": {"parts": [{"part": "Ni", "count": 1, "Hirshfeld_charge_e": 0.14, "Hirshfeld_spin": 0.93}, {"part": "C2Me2", "count": 1, "distances_Å": {"Ni–C": [2.097, 2.1]}, "Hirshfeld_charge_e": 0.3, "Hirshfeld_spin": 0.04}, {"part": "CO", "count": 1, "distances_Å": {"Ni–C": 1.979}, "Hirshfeld_charge_e": 0.2, "Hirshfeld_spin": 0.03}, {"part": "CO", "count": 2, "distances_Å": {"Ni–C": 1.966}, "Hirshfeld_charge_e": 0.18, "Hirshfeld_spin": 0.0}], "angles_degrees": {"C–Ni–C": [99, 111], "C–Ni–C2Me2": [110, 117]}, "zero_point_energy_eV": 2.972, "atoms_Å": "Ni 0.000 0.000 0.000; C 0.616 2.376 1.975; C -0.198 1.919 0.830; C -1.004 1.838 -0.106; C -2.044 2.107 -1.120; H 0.398 1.784 2.877; H 1.690 2.303 1.755; H 0.374 3.428 2.186; H -1.655 1.957 -2.138; H -2.917 1.454 -0.975; H -2.374 3.152 -1.024; C 1.449 0.016 -1.348; O 2.263 0.119 -2.114; C 0.925 -0.938 1.459; O 1.444 -1.457 2.309; C -1.269 -1.186 -0.925; O -2.016 -1.849 -1.439"}}, {"species": "Ni(C2Me2)(CO)3⁻", "spin": "doublet", "⟨S²⟩_in_ωB97M-V": 0.78, "starts_relaxed": {"by the learned potential": 24, "by DFT": 4}, "in_ωB97X-D3(BJ)": {"parts": [{"part": "Ni", "count": 1, "Hirshfeld_charge_e": -0.19, "Hirshfeld_spin": 0.09}, {"part": "C2Me2", "count": 1, "distances_Å": {"Ni–C": [4.084, 4.637]}, "Hirshfeld_charge_e": -0.09, "Hirshfeld_spin": 0.06}, {"part": "CO", "count": 2, "distances_Å": {"Ni–C": 1.772}, "Hirshfeld_charge_e": -0.25, "Hirshfeld_spin": 0.29}, {"part": "CO", "count": 1, "distances_Å": {"Ni–C": 1.774}, "Hirshfeld_charge_e": -0.21, "Hirshfeld_spin": 0.27}], "angles_degrees": {"C–Ni–C": [120], "C–Ni–C2Me2": [56, 103, 108]}, "zero_point_energy_eV": 2.951, "atoms_Å": "Ni 0.000 0.000 0.000; C -4.597 2.812 -1.198; C -3.418 3.111 -0.377; C -2.414 3.282 0.279; C -1.170 3.401 1.045; H -4.735 3.564 -1.992; H -4.472 1.826 -1.674; H -5.514 2.788 -0.589; H -0.576 2.478 0.909; H -0.569 4.257 0.699; H -1.374 3.529 2.120; C 1.498 0.633 -0.702; O 2.480 1.067 -1.155; C -0.025 -0.541 1.687; O -0.043 -0.877 2.802; C -1.489 -0.032 -0.963; O -2.467 -0.047 -1.594"}}], "notes_on_the_results": {"doubts": ["ωB97M-V lies 0.33 eV outside the other functionals' range for e⁻ + Ni(C2Me2)(CO)3 → Ni(CO)3⁺ + MeC≡CMe + 2 e⁻ (and over 0.3 eV for 1 more threshold), so the main value is unsure. In smaller compounds of transition metals where it did so, CCSD(T) usually lay towards the others.", "The double hybrid lies 1.63 eV outside the other functionals' range for the vertical ionisation energy (and over 0.6 eV for the adiabatic ionisation energy and 6 thresholds). Either side may be wrong, as where one determinant describes a species badly.", "In the reference determinant of B2GP-PLYP-D3(BJ), Ni(C2Me2)(CO)3⁻ is a mixture of spins (⟨S²⟩ is 1.00, against 0.75 for a pure doublet), which makes B2GP-PLYP-D3(BJ) less sure.", "In the reference determinant of B2GP-PLYP-D3(BJ), Ni(CO)3⁻ is a mixture of spins (⟨S²⟩ is 0.99, against 0.75 for a pure doublet), which makes B2GP-PLYP-D3(BJ) less sure."]}, "run_times": ["ωB97X-D3(BJ) relaxations of a neutral species, with its vibrations, and its single points in four functionals and with spin–orbit coupling, and its ions at that structure, its Hartree–Fock orbitals and its dipole in small fields, in PySCF, 3 runs (7 to 17 atoms): 522 to 1,346 s each on 8 vCPUs (AMD EPYC).", "search over the ions' shapes, conformers and spins, with the learned potential OrbMol-v2, 4 runs (7 to 17 atoms): 24 to 106 s each on 4 vCPUs (AMD EPYC).", "ωB97X-D3(BJ) relaxations of a cation, with its vibrations, and its single points in four functionals and with spin–orbit coupling, in PySCF, 3 runs (7 to 17 atoms): 1,022 to 1,361 s each on 8 vCPUs (AMD EPYC).", "ωB97X-D3(BJ) relaxations of an anion, with its vibrations, and its single points in four functionals and with spin–orbit coupling, in PySCF, 3 runs (7 to 17 atoms): 696 to 4,122 s each on 8 vCPUs (AMD EPYC, Intel Xeon).", "ωB97X-D3(BJ) relaxations of a neutral species, with its vibrations, and its single points in four functionals and with spin–orbit coupling, and its ions at that structure, its Hartree–Fock orbitals and its dipole in small fields, in PySCF, 2 runs (2 to 10 atoms): 21 to 196 s each on 4 vCPUs (AMD EPYC).", "ωB97X-D3(BJ) relaxations of a cation, with its vibrations, and its single points in four functionals and with spin–orbit coupling, in PySCF, 2 runs (2 to 10 atoms): 26 to 349 s each on 4 vCPUs (AMD EPYC).", "ωB97X-D3(BJ) relaxations of an anion, in PySCF, 2 runs (2 to 10 atoms): 14 to 78 s each on 4 vCPUs (AMD EPYC)."]}